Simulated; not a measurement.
{"formula": "Cu2IBr", "space_group": "I-42d", "property": "spin–orbit splittings at the band edges", "method": {"name": "r²SCAN with spin–orbit coupling", "program": "dft", "known_error": "In our tests on 11 semiconductors with no atom heavier than tellurium, r²SCAN's split-off energies were typically 5% under the measured ones (in Carrier and Wei, arXiv:cond-mat/0403409), while its gaps are usually too narrow, and its spin splittings have had only one test against measurement (Sakano et al., arXiv:1205.3005)."}, "notes": ["The bands, and so the gap, were made self-consistent with spin–orbit coupling, with no atom moved.", "The remaining notes are on the crystal's structure and ground state.", "r²SCAN binds monovalent Cu in halides too weakly against divalent Cu and the metal, by 0.3 to 0.5 eV for each Cu atom in our tests against measurement. So it makes the real CuCl, CuBr and CuI unstable, and halides with less Cu too stable.", "r²SCAN+rVV10 puts Cu's and Ag's filled d levels too high, so such a compound's gap is typically 1 to 2 eV too narrow, and can close."], "values": {"r²SCAN_gap_without_the_coupling_eV": 1.35, "r²SCAN_gap_with_the_coupling_eV": 1.26, "valence_top_at": "Γ", "conduction_bottom_at": "Γ", "valence_split_off_energy_eV": 0.23, "valence_spin_splitting_meV": 0, "valence_spin_splitting_coefficient_α_eV_Å": "under 0.05", "conduction_spin_splitting_meV": 0, "conduction_spin_splitting_coefficient_α_eV_Å": "under 0.05"}, "structure": {"cell": {"a": 5.783, "c": 11.678}, "sites": [["Cu", "8d", 0.2667, 0.25, 0.125], ["I", "4a", 0, 0, 0], ["Br", "4b", 0, 0, 0.5]], "relaxed_in": "r²SCAN+rVV10", "starting_structure": "a calculated one from the Alexandria database"}, "ground_state": {"method": "r²SCAN+rVV10", "program": "dft", "energy_above_hull_meV_per_atom": 44, "magnetic_order": "none"}, "notes_on_the_results": {"notes": ["Without the coupling, the valence edge at Γ has three levels within 4.9 meV. With it, the second pair of levels there lies 7.1 meV lower than the first, and the third 230 meV lower. That fits one threefold level which the crystal field has split, with a split-off energy of 227 meV, though the levels' orbitals weren't examined.", "Without the coupling, the conduction edge isn't a threefold level that lies clear of the other bands, so it gets no split-off energy.", "Spins at the valence edge: the band's two branches lie within 1 meV of each other. Near Γ they have no splitting that is linear in k, or one with a coefficient under 0.05 eV Å. The fit gives about 0.013, which is too small to be resolved here.", "Spins at the conduction edge: the band's two branches lie within 1 meV of each other. Near Γ they have no splitting that is linear in k, or one with a coefficient under 0.05 eV Å."]}, "run_times": {"this_property": ["r²SCAN single point, 2 runs (8 atoms): 8 s (75 k-points) and 10 s (200 k-points) on 4 vCPUs (Intel Xeon).", "r²SCAN single point with band energies, 2 runs (8 atoms, 75 k-points): 7 s (bands at 3 k-points) and 13 s (bands at 49 k-points) on 4 vCPUs (Intel Xeon).", "r²SCAN+SOC single point with band energies (8 atoms, 75 k-points, with a search for the band edges over many further k-points): 22 s on 16 vCPUs (Intel Xeon).", "Together these used 8.4 vCPU-minutes."]}}